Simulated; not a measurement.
{"formula": "NiFe2V3(PO4)6", "space_group": "P1", "property": "relaxed structure and formation energy", "method": {"name": "r²SCAN+U (U = 2.4 eV on Ni, 2.5 eV on Fe and 1 eV on V)", "program": "dft", "known_error": "On oxides and halides with a U in our tests, it missed measured formation enthalpies by 0.03 eV per atom and volumes by 1% on average. Its competing phases and elements may have used any of our builds. Put on one zero, their energies agreed within 0.13 meV per atom in nine of ten, but about one magnetic run in fifty ended in another state."}, "notes": ["A learned potential took the relaxation's first steps, and DFT finished it. No distortion of lower symmetry was looked for, except any that an order of spins or orbitals brings, so the crystal may be unstable against one.", "The hull is built from a list of measured and predicted phases of these elements, in the same method. Most of those were relaxed by a learned potential and then loosely by DFT, which in a few left the potential's cell as it was.", "The energies of the metals with a U, and of O₂, F₂ and Cl₂, each have a shift that is fitted to measured formation enthalpies.", "A label such as Fe1 counts that element's sites, in the structure's order.", "The formation energy is relative to Ni's fitted energy, Fe's fitted energy, V's fitted energy, black P (measured enthalpies usually start from red P or else from white P, which lies higher) and O₂'s fitted energy.", "In our tests on oxides, the gap in r²SCAN with a U missed measured ones by 0.5 eV on average, and was about as often too wide as too narrow.", "r²SCAN+U can choose the wrong magnetic order, or give one to a crystal that really has none.", "With a U, an order of the d orbitals can distort a crystal far more than it really does."], "caution": "Some of these results are doubtful; see the notes after them.", "structure": {"cell": {"a": 8.345, "b": 8.426, "c": 8.431, "alpha": 60.79, "beta": 61.11, "gamma": 61.13}, "sites": [["Ni", "1a", 0, 0, 0], ["Fe", "1a", 0.3618, 0.3612, 0.3599], ["Fe", "1a", 0.8625, 0.8615, 0.8606], ["V", "1a", 0.2165, 0.2134, 0.2152], ["V", "1a", 0.5043, 0.5044, 0.5031], ["V", "1a", 0.7189, 0.7163, 0.7171], ["P", "1a", 0.1085, 0.3994, 0.8153], ["P", "1a", 0.3197, 0.9007, 0.6065], ["P", "1a", 0.4026, 0.8169, 0.1059], ["P", "1a", 0.607, 0.3188, 0.9018], ["P", "1a", 0.8153, 0.1073, 0.3997], ["P", "1a", 0.9036, 0.6065, 0.32], ["O", "1a", 0.0556, 0.2432, 0.8383], ["O", "1a", 0.1024, 0.4449, 0.3052], ["O", "1a", 0.126, 0.9021, 0.764], ["O", "1a", 0.1694, 0.3608, 0.9808], ["O", "1a", 0.2465, 0.8402, 0.0513], ["O", "1a", 0.2705, 0.4355, 0.617], ["O", "1a", 0.3062, 0.097, 0.4429], ["O", "1a", 0.3622, 0.9824, 0.167], ["O", "1a", 0.3773, 0.7458, 0.5261], ["O", "1a", 0.4339, 0.6204, 0.2705], ["O", "1a", 0.4437, 0.3023, 0.0991], ["O", "1a", 0.4813, 0.8625, 0.6728], ["O", "1a", 0.5263, 0.374, 0.7465], ["O", "1a", 0.6019, 0.8062, 0.9426], ["O", "1a", 0.6165, 0.2697, 0.4316], ["O", "1a", 0.6704, 0.4814, 0.864], ["O", "1a", 0.7493, 0.5223, 0.3756], ["O", "1a", 0.7651, 0.1271, 0.906], ["O", "1a", 0.8072, 0.9422, 0.5961], ["O", "1a", 0.8417, 0.055, 0.2427], ["O", "1a", 0.8627, 0.6695, 0.4828], ["O", "1a", 0.902, 0.7666, 0.13], ["O", "1a", 0.944, 0.5972, 0.8033], ["O", "1a", 0.9821, 0.1704, 0.3601]], "relaxed_in": "r²SCAN+U (U = 2.4 eV on Ni, 2.5 eV on Fe and 1 eV on V)", "before_relaxation": {"source": "a calculated one from the Materials Project", "space_group": "R3", "cell": {"a": 8.637, "c": 20.604}, "sites": [["Ni", "3a", 0, 0, 0], ["Fe", "3a", 0, 0, 0.1386], ["Fe", "3a", 0, 0, 0.6408], ["V", "3a", 0, 0, 0.2833], ["V", "3a", 0, 0, 0.4985], ["V", "3a", 0, 0, 0.7856], ["P", "9b", 0.0008, 0.2928, 0.8932], ["P", "9b", 0.0009, 0.7084, 0.3921], ["O", "9b", 0.0008, 0.1924, 0.83], ["O", "9b", 0.0123, 0.1796, 0.5621], ["O", "9b", 0.0148, 0.819, 0.4529], ["O", "9b", 0.0219, 0.8309, 0.0683], ["O", "9b", 0.1326, 0.4637, 0.6213], ["O", "9b", 0.1428, 0.6676, 0.9966], ["O", "9b", 0.1689, 0.4849, 0.8845], ["O", "9b", 0.1727, 0.6912, 0.3852]]}}, "values": {"formation_energy_eV_per_atom": -2.325, "energy_above_hull_meV_per_atom": 37, "band_gap_eV": 0.66, "gap_is_direct": false, "least_direct_gap_eV": 0.68, "density_g_per_cm3": 3.46, "volume_Å3_per_atom": 11.91, "magnetic_order": "ferrimagnetic", "kind_of_order_is_decided_in_this_method": false, "net_moment_μB_per_formula_unit": 3.0, "dimensions_of_bonding": 3, "is_polar": true, "nearest_neighbours_Å": {"P–O": 1.48, "V–O": 1.84, "Ni–O": 1.96, "Fe–O": 2.08}, "neighbours": {"Ni": "6 O at 1.96 to 2.12 Å [NiO₆ octahedron, angles 81 to 99°]", "Fe1": "6 O at 2.14 to 2.22 Å", "Fe2": "6 O at 2.08 to 2.22 Å", "V1 and V3": "6 O at 1.84 to 2.06 Å [VO₆ octahedron, uneven bonds, angles 78 to 99°]", "V2": "6 O at 1.84 to 1.99 Å [VO₆ octahedron, angles 81 to 98°]", "P1, P2, P3, P4, P5 and P6": "4 O at 1.48 to 1.56 Å", "O1, O5 and O20": "1 P at 1.48 Å and 1 Ni at 1.96 to 1.97 Å (P–O–Ni 149 to 151°)", "O2, O6, O7, O10, O11, O14, O15, O19 and O23": "1 P at 1.55 to 1.56 Å, 1 V at 1.95 to 2.06 Å and 1 Fe at 2.14 to 2.22 Å", "O3, O18 and O22": "1 P at 1.51 to 1.52 Å, 1 Fe at 2.08 to 2.15 Å and 1 Ni at 2.06 to 2.12 Å", "O4, O8, O9, O12, O13, O16, O17, O21 and O24": "1 P at 1.53 to 1.56 Å and 1 V at 1.84 to 1.87 Å (P–O–V 152 to 155°)"}, "shortest_distances_of_other_pairs_Å": {"Ni–Fe": 2.83, "Fe–V": 2.92}, "lowest_mixture_of_other_formulas": [{"formula": "Fe3(P2O7)2", "space_group": "Pnma", "share_of_atoms": 0.389, "formation_energy_eV_per_atom": -2.247, "structure_is_from": "the Materials Project"}, {"formula": "Ni(VO)2(PO4)2", "space_group": "P2_1/c", "share_of_atoms": 0.324, "formation_energy_eV_per_atom": -2.372, "structure_is_from": "the Materials Project"}, {"formula": "VPO4", "space_group": "Cmcm", "share_of_atoms": 0.222, "formation_energy_eV_per_atom": -2.574, "structure_is_from": "the Materials Project"}, {"formula": "Ni2P2O7", "space_group": "P2_1/c", "share_of_atoms": 0.034, "formation_energy_eV_per_atom": -2.1, "structure_is_from": "the Materials Project"}, {"formula": "VP2O7", "space_group": "P-1", "share_of_atoms": 0.031, "formation_energy_eV_per_atom": -2.462, "structure_is_from": "Alexandria"}], "energy_above_that_mixture_meV_per_atom": 37}, "notes_on_the_results": {"notes": ["The crystal's structure is within 0.1 Å of space group R3.", "The crystal's relaxation began in space group R3 with 36 atoms in the primitive cell, and didn't keep that symmetry.", "Through its 6 O, Ni shares a face with 1 Fe, and corners with 6 P. Through its 6 O, Fe1 shares faces with 2 V, and corners with 6 P. Through its 6 O, Fe2 shares faces with 1 Ni and 1 V, and corners with 6 P. Through its 6 O, each V shares a face with 1 Fe, and corners with 6 P. Through its 4 O, each P shares corners with 1 Ni, 2 Fe and 3 V.", "No other structure of this formula was found to lie lower.", "The magnetic order is undecided, since the lowest states are too close to rank with confidence.", "The gap depends on the order: in r²SCAN+U and on the same k-points, another state, with opposed spins and no net moment, has a gap that is 0.07 eV narrower.", "Occupations of the d shells' natural orbitals, out of 1 for each spin, with U = 2.5 eV on Fe and 2.4 eV on Ni and 1 eV on V: Ni, majority 1.00 × 3, 0.99 × 2 and minority 1.00 × 2, 0.99, 0.12, 0.11; Fe2, majority 1.00 × 3, 0.99 × 2 and minority 0.98, 0.10, 0.07, 0.03, 0.02; Fe1, majority 1.00 × 2, 0.99 × 3 and minority 0.98, 0.09, 0.07, 0.02 × 2; V3, majority 0.99, 0.31, 0.30, 0.23 × 2 and minority 0.27 × 2, 0.18, 0.17, 0.11. Other sites are left out.", "The electrons with a U may settle in several states, and this is the lowest that a search found in this cell. The orbitals with a U have less symmetry than the starting structure, and the atoms were free to follow.", "The band gap is indirect, from Γ to the zone-boundary point k = (0, 0.5, 0.5). Both edges of the gap belong to the majority spin. The least direct gap within one spin lies at a point near k = (0.29, 0.05, −0.21). Here k is in the reciprocal axes of the conventional cell."]}, "run_times": {"relaxation_and_ground_state": ["The learned potential PET-OMat, first guess at the structure, which DFT may not use (36 atoms): 15 s on 4 vCPUs (AMD EPYC).", "r²SCAN+U single point (36 atoms, 3×3×3 k-mesh, spin-polarised): 42 s on 16 vCPUs (AMD EPYC).", "r²SCAN+U search for the lowest filling of the orbitals, 3 runs (36 atoms, spin-polarised, light settings): from 4.3 min (8 k-points) to 27 min (9 k-points) on 4 vCPUs (AMD EPYC), summing to 53 min.", "r²SCAN+U single point, 77 runs: from 20 s (36 atoms, 48 k-points, light settings) to 8.4 min (72 atoms, 72 k-points, spin-polarised) on 16 vCPUs (AMD EPYC), summing to 1.8 h.", "r²SCAN+U relaxation, 6 runs (36 atoms, spin-polarised): from 3.9 min (48 k-points, 6 steps) to 6.8 min (144 k-points, 5 steps) on 16 vCPUs (AMD EPYC), summing to 32 min.", "r²SCAN+U single point with band energies, 2 runs (36 atoms, 144 k-points, spin-polarised): 2.8 min (bands at 90 k-points) and 5.1 min (bands at 229 k-points) on 16 vCPUs (AMD EPYC).", "Together these used 42 vCPU-hours."]}}